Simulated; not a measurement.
{"material": "amorphous Mo₇₀N₃₀", "nominal_atomic_percent": {"Mo": 70, "N": 30}, "how_its_cells_were_made": "The learned potential PET-MAD-S 1.6 cooled 6 melts of about 100 atoms (starting temperature 3000 to 3300 K) at 66 to 220 K/ps, with its pressure corrected to DFT's, to 45% of their starting temperature, and then to 300 K in a few ps. VASP, in r²SCAN at one k-point, without spin, then relaxed each glass's atoms and volume at 0 K. Springs keep nitrogen atoms from pairing while a cell is hot, so a real melt might lose that nitrogen as gas. So fast a quench leaves more disorder than a real glass has, and the composition may really crystallise or unmix.", "cell": "Number 3 of 6. One cell's values scatter about the glass's.", "atoms_in_the_cell": {"Mo": 70, "N": 30}, "structure": {"method": "A learned potential's quench, relaxed in r²SCAN by VASP.", "cubic_cell_side_angstrom": 10.927, "positions_angstrom": {"Mo": [[5.11, 4.3, 4.62], [7.81, 8.85, 4.8], [2.49, 3.09, 3.39], [6.61, 1.57, 1.16], [5.01, 8.62, 3.31], [0.81, 4.98, 7.7], [2.07, 4.61, 5.32], [3.84, 5.06, 7.16], [3.35, 10.74, 4.31], [6.87, 8.08, 10.31], [9.52, 0.49, 5.14], [5.09, 7.0, 1.22], [7.66, 9.99, 7.34], [9.86, 8.46, 6.48], [6.05, 6.93, 5.47], [10.65, 8.76, 0.58], [7.17, 10.8, 3.08], [10.86, 0.54, 10.49], [7.68, 7.0, 7.86], [9.29, 5.46, 6.05], [0.96, 5.26, 2.49], [5.74, 10.83, 9.41], [2.54, 6.89, 8.62], [5.57, 5.77, 9.42], [2.97, 0.17, 9.8], [1.08, 9.71, 5.67], [1.09, 2.61, 1.26], [1.21, 9.34, 8.73], [5.54, 1.41, 4.22], [4.91, 4.03, 1.81], [0.75, 6.89, 5.0], [8.7, 4.87, 8.98], [1.71, 1.72, 6.18], [10.86, 2.85, 4.42], [3.85, 1.3, 1.82], [1.15, 0.58, 3.43], [9.2, 6.17, 0.66], [5.57, 9.88, 5.77], [3.31, 10.37, 7.07], [10.57, 0.32, 7.57], [4.59, 2.36, 7.0], [3.37, 5.25, 10.89], [0.63, 5.0, 10.49], [6.65, 4.39, 7.06], [3.7, 2.56, 10.6], [7.92, 8.19, 2.13], [9.47, 3.95, 2.34], [1.82, 8.46, 3.24], [9.76, 2.87, 7.09], [7.86, 3.37, 4.6], [3.87, 8.36, 10.28], [3.28, 6.01, 3.29], [8.31, 1.16, 9.23], [3.36, 7.83, 5.67], [10.51, 7.02, 8.92], [6.19, 2.82, 9.28], [7.37, 1.47, 6.77], [9.83, 6.57, 3.39], [5.29, 10.06, 0.98], [9.63, 0.98, 2.14], [8.1, 10.34, 0.45], [1.11, 2.34, 9.13], [9.53, 9.41, 9.19], [9.63, 3.05, 10.79], [7.18, 4.41, 0.48], [6.97, 5.53, 2.93], [2.06, 10.05, 1.03], [5.19, 8.23, 7.85], [2.03, 7.22, 0.85], [10.28, 9.28, 3.57]], "N": [[7.46, 10.9, 5.25], [9.04, 2.18, 3.62], [4.15, 9.74, 8.79], [10.52, 3.73, 8.95], [0.13, 6.89, 0.08], [4.54, 1.66, 8.96], [4.91, 10.7, 2.93], [7.63, 10.09, 9.4], [2.43, 3.54, 7.19], [9.38, 9.71, 1.87], [7.98, 3.01, 8.14], [6.16, 2.84, 5.68], [8.59, 6.94, 9.66], [2.04, 3.58, 10.61], [8.17, 7.16, 5.88], [5.2, 4.12, 10.63], [3.61, 8.59, 1.57], [4.44, 2.79, 3.33], [3.64, 1.07, 5.83], [5.77, 6.21, 7.45], [0.62, 0.62, 1.46], [10.87, 6.7, 6.91], [1.68, 0.66, 8.14], [6.69, 7.47, 3.6], [7.1, 6.54, 1.01], [0.05, 4.21, 5.87], [8.64, 5.14, 4.08], [2.21, 8.56, 7.17], [4.1, 5.96, 5.26], [7.66, 2.51, 10.73]]}}, "density": {"method": "The volume that VASP's r²SCAN gave after the learned potential's quench.", "known_error": "Against 31 measured amorphous metals it was 3% high on average, and its root-mean-square error in a change was 9%.", "g_per_cm3": 9.08}, "resistivity": {"method": "Calculated by the Kubo–Greenwood formula, in r²SCAN without spin, by our plane-wave PAW DFT code, at 500 eV on a shifted 3×3×3 mesh. The formula's delta function is broadened to a half-width of 0.1 eV at 1/e of its height. The conductivity is averaged over the axes. The structure is VASP's relaxed one, with no thermal motion, so the temperature enters only by the Fermi function. Spin–orbit coupling, localisation beyond the cell, and a real sample's impurities, voids and surfaces are left out.", "known_error": "It narrowly missed our bar on 93 measured amorphous metals with under 40% of Mn, Fe and Co. It was about 10% low on average, and the root-mean-square error of the logarithm was 26% (32% among films), against 53% for one constant. By a split made afterwards, the 71 that are based on transition metals give 21% against 28%, with 83% of clearly different pairs in the right order, where our bar is 85%. All ten that measure over 300 µΩ cm came out at 0.4 to 0.7 of that. Only one of the 93 held nitrogen, and none was a boride or phosphide of an early transition metal.", "at_300_k_microohm_cm": 172.0, "at_other_broadenings_microohm_cm": {"0.05 eV": 186.0, "0.2 eV": 169.0, "0.4 eV": 151.0}, "notes_on_the_results": {"cautions": ["Among the checked alloys that were calculated at 100 to 200 µΩ cm, one constant did as well as this method (22%), so a small difference from another such alloy may not be real."]}}, "density_of_states": {"method": "Our sums over the same levels, in r²SCAN without spin, by our plane-wave PAW DFT code, each broadened by exp(−x²/s²) with s = 0.15 eV, and counting both spins.", "known_error": "It wasn't checked against measurements. A measured Sommerfeld coefficient is larger than the bare one, by the electrons' coupling to vibrations and spins.", "at_the_fermi_level_per_ev_and_atom": 0.54}, "run_times": ["r²SCAN ground state and Kubo–Greenwood sums in our DFT code (100 atoms): 195 s on 16 vCPUs (AMD EPYC)."]}